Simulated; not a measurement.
{"formula": "Ti3Ni2RhGa3", "space_group": "P-62m", "property": "Bader charges", "method": {"name": "r²SCAN, with Bader's analysis of the density", "program": "our DFT code", "known_error": "In our tests on over 100 crystals, our DFT code's and VASP's mean charges of an element differed by 0.01 e in the median, and by about 0.3 e at most, in perchlorates, where our DFT code's match a calculation with all the electrons."}, "notes": ["A Bader charge is not an oxidation state: in a salt it's usually smaller, and in an alloy it also counts how the atoms share the space.", "Our own script averages the atoms' charges, and gives any maximum of the density on a bond between two like atoms of a non-metal or metalloid to those atoms.", "Electrons between the atoms, as in an electride, count as an atom's unless the density has a maximum there."], "caution": "The crystal's structure or ground state is in some doubt; see the notes after the results.", "values": {"mean_charges_e": {"Ti": 1.35, "Ni": -1.07, "Rh": -1.13, "Ga": -0.26}, "mean_basin_volumes_Å3": {"Ti": 10.3, "Ni": 16.0, "Rh": 18.1, "Ga": 15.0}}, "structure": {"cell": {"a": 7.042, "c": 2.939}, "sites": [["Ti", "3f", 0.3776, 0, 0], ["Ni", "2d", "1/3", "2/3", 0.5], ["Rh", "1a", 0, 0, 0], ["Ga", "3g", 0.7015, 0, 0.5]], "relaxed_in": "r²SCAN", "starting_structure": "a calculated one from the Open Quantum Materials Database"}, "ground_state": {"method": "r²SCAN", "program": "our DFT code", "energy_above_hull_meV_per_atom": 26, "magnetic_order": "ferromagnetic"}, "notes_on_the_results": {"notes": ["The remaining notes are on the crystal's structure and ground state.", "DFT often gives a metal weak moments that the real one lacks, so this one's may not be real."]}, "run_times": {"this_property": ["Our DFT code, r²SCAN single point with Bader charges (9 atoms, 833 k-points, spin-polarised): 1.9 min on 4 vCPUs (AMD EPYC)."]}}